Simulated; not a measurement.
{"formula": "Pr3OsO7", "space_group": "Cmcm", "property": "magnetic ordering temperature, exchange couplings and magnons", "method": {"name": "r²SCAN linear response, with a classical Monte Carlo", "program": "Our DFT code and UppASD 6.0.2", "known_error": "On insulators it came within a fifth of the measured ordering temperature for 10 of 16 in our first test, but within a quarter for only 3 of 11 in a second, where it gave 0.5 to 5 times the measured one."}, "notes": ["The spins are turned slightly, with all the electrons free to relax, and the energy is mapped on E = −Σ J e·e over pairs of unit vectors, so a positive J favours parallel spins.", "The response is on a k-mesh of 36 points, with 452 empty bands and a smearing of 0.05 eV.", "Moments on 4d and 5d elements, here Os, often shrink when they're turned far, which this model leaves out. Of the insulators on which we first tested this response against measurement, only one had such spins.", "The Curie–Weiss temperature is much rougher than an ordering temperature, and can have the wrong sign where couplings compete.", "A coupling's neighbours are the number of such pairs that an atom of its first site has, on average.", "With the same couplings, quantum spins S would have mean-field and Curie–Weiss temperatures (S + 1)/S times as large as these classical ones.", "An element's sites are numbered as they come in the structure.", "The values leave out spin–orbit coupling.", "The remaining notes are on the crystal's structure and ground state.", "Pr is calculated as trivalent, with its 4f electrons held in the core, so their moment and levels are left out. Its PAW file is pslibrary's, regenerated with an added f projector that was set by agreement with VASP.", "Pr's filled 4f level can really lie above the anions' bands, and narrow the gap greatly.", "With spin–orbit coupling a gap in r²SCAN is usually too narrow, so it needn't be nearer the real one than the gap without.", "The ground state's values with spin–orbit coupling are our DFT code's without it, plus the changes that VASP finds in r²SCAN, since our DFT code can't add it with our PAW files that hold 4f electrons in the core.", "The magnetic orders were compared without spin–orbit coupling, which is strong on Os, and can change which is lowest.", "r²SCAN can choose the wrong magnetic order, or give one to a crystal that really has none."], "caution": "Some of these results are doubtful; see the notes after them.", "values": {"neel_temperature_without_4f_moments_K": 50, "mean_field_temperature_without_4f_moments_K": 211, "curie_weiss_temperature_without_4f_moments_K": -195, "model_keeps_the_order": true, "magnon_bandwidth_meV": null, "mean_spins_with_what_they_induce_μB": {"Os": 2.8}, "chief_couplings": [{"pair": "Os–Os", "distance_Å": 3.8, "neighbours": 2, "spins": "opposed", "J_meV": -24.5}, {"pair": "Os–Os", "distance_Å": 6.69, "neighbours": 2, "spins": "opposed", "J_meV": -0.48}, {"pair": "Os–Os", "distance_Å": 6.69, "neighbours": 2, "spins": "parallel", "J_meV": -0.34}, {"pair": "Os–Os", "distance_Å": 7.5, "neighbours": 2, "spins": "opposed", "J_meV": -1.1}, {"pair": "Os–Os", "distance_Å": 7.59, "neighbours": 2, "spins": "parallel", "J_meV": 1.6}]}, "structure": {"cell": {"a": 11.078, "b": 7.501, "c": 7.592}, "sites": [["Pr", "4a", 0, 0, 0], ["Pr", "8g", 0.2229, 0.3078, 0.25], ["Os", "4b", 0, 0.5, 0], ["O", "4c", 0, 0.4271, 0.25], ["O", "8g", 0.1313, 0.0282, 0.25], ["O", "16h", 0.124, 0.3157, 0.5381]], "relaxed_in": "r²SCAN", "starting_structure": "a calculated one from the Materials Project"}, "ground_state": {"method": "r²SCAN", "program": "our DFT code", "energy_above_hull_meV_per_atom": 0, "magnetic_order_without_4f_moments": "antiferromagnetic"}, "notes_on_the_results": {"notes": ["In this calculation it is an insulator. The moment on O3 (0.13 μB) counts as induced, and not as a spin. The 4f spins of Pr are left out, since those electrons are held in the core. So these results are for the other spins alone. In the real crystal the 4f spins couple to those, which can change the order, its temperature and its magnons, most where the other spins' own couplings are weak.", "All of one atom's couplings add up to: Os +54.4 meV. In such a sum each counts as positive where it favours this order. The model fades them out between 7 and 14 Å, and each sum is of the faded ones, though the chief couplings are given whole. In the model, parallel spins lie 52 meV per spin above this order, with the structure held.", "Cooled in UppASD, the model ends in a spiral or canted state, 0.13 meV per spin below this order. That gain is only 0.5% of the cooled state's energy. In that state the Os–Os pairs at 6.69 Å that are parallel in this order have a mean cosine of −0.31, and the Os–Os pairs at 6.69 Å that are opposed in this order have a mean cosine of −0.23. It differs only in how its layers are stacked, so it counts as the same.", "In one direction its order has next to no stiffness, since its layers or chains are hardly coupled or since couplings cancel, and a lone layer or chain of such spins never quite orders. So the Monte Carlo's figure is only an estimate: the temperature at which the order spreads across the finite sample that was simulated, or across one of its layers. Whether and where the real crystal orders would depend on its anisotropy and on quantum fluctuations, which are left out.", "Since this order isn't stable in the model, it has no magnons.", "The remaining notes are on the crystal's structure and ground state.", "The ground state's band edges weren't searched for again with spin–orbit coupling, so its gap with that may be too wide.", "Without a U, the gap in r²SCAN of a compound with moments on an open d shell can be several times too narrow."]}, "run_times": {"this_property": ["Our DFT code, r²SCAN single point (44 atoms, 24 k-points, spin-polarised, light settings): 18 s on 16 vCPUs (AMD EPYC).", "Our DFT code, r²SCAN single point with exchange couplings (44 atoms, 36 k-points, spin-polarised): 11 min on 16 vCPUs (AMD EPYC).", "UppASD, classical Heisenberg Monte Carlo temperature scan with the model's ground state (4 spins and 164 couplings per cell, supercells of some thousands of spins): 63 s on 16 vCPUs (AMD EPYC).", "Together these used 3.3 vCPU-hours."]}}